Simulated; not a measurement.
{"formula": "La3MnS6", "space_group": "Cmc2_1", "property": "Bader charges", "method": {"name": "r²SCAN+rVV10, with Bader's analysis of the density", "program": "our DFT code", "known_error": "In our tests on over 100 crystals, our DFT code's and VASP's mean charges of an element differed by 0.01 e in the median, and by about 0.3 e at most, in perchlorates, where our DFT code's match a calculation with all the electrons."}, "notes": ["Sites are numbered by element in the order of the structure's list, and are given only where an element's atoms differ by 0.05 e or more.", "A Bader charge is not an oxidation state: in a salt it's usually smaller, and in an alloy it also counts how the atoms share the space.", "Our own script averages the atoms' charges, and gives any maximum of the density on a bond between two like atoms of a non-metal or metalloid to those atoms.", "Electrons between the atoms, as in an electride, count as an atom's unless the density has a maximum there.", "The remaining notes are on the crystal's structure and ground state.", "Without a U, r²SCAN+rVV10 can turn an insulating sulfide or selenide with moments into a metal, as r²SCAN did GaV₄S₈ in our tests, though most such metals had no gap in HSE06 either.", "r²SCAN+rVV10 can give a metal moments that are too large, or that the real one lacks, and can choose the wrong order."], "caution": "The crystal's structure or ground state is in some doubt; see the notes after the results.", "values": {"mean_charges_e": {"La": 1.94, "Mn": 1.26, "S": -1.18}, "charges_of_unlike_sites_e": {"S1": -1.2, "S2": -1.24, "S3": -1.08, "S4": -1.24}, "mean_basin_volumes_Å3": {"La": 21.2, "Mn": 13.2, "S": 30.4}}, "structure": {"cell": {"a": 10.924, "b": 13.968, "c": 6.795}, "sites": [["La", "4a", 0, 0.1036, 0], ["La", "8b", 0.1828, 0.4001, 0.0635], ["Mn", "4a", 0, 0.3035, 0.6048], ["S", "4a", 0, 0.2802, 0.2676], ["S", "4a", 0, 0.4603, 0.7443], ["S", "8b", 0.1574, 0.2384, 0.7742], ["S", "8b", 0.1617, 0.0203, 0.2831]], "relaxed_in": "r²SCAN+rVV10", "starting_structure": "a calculated one from the Alexandria database"}, "ground_state": {"method": "r²SCAN+rVV10", "program": "our DFT code", "energy_above_hull_meV_per_atom": 96, "magnetic_order": "ferromagnetic", "kind_of_order_is_decided_in_this_method": false}, "notes_on_the_results": {"notes": ["The remaining notes are on the crystal's structure and ground state.", "The magnetic order is undecided, since the lowest states are too close to rank with confidence."]}, "run_times": {"this_property": ["Our DFT code, r²SCAN+rVV10 single point with Bader charges (20 atoms, 192 k-points, spin-polarised): 2.1 min on 16 vCPUs (AMD EPYC)."]}}